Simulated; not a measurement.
{"series": "The ions of SiH₄₋ₙ(iPr)ₙ, in the gas", "what_changes": "the number of H ligands that iPr replaces, n", "about": "These values are gathered from the members' own records, and the series may have further members that aren't given here. A pair of members is compared in the methods that have both. The methods disagree on it if two put it in opposite orders, each by more than any stated margin, and it's otherwise too close to tell if one is within that margin. Signs are counted likewise. A percentage is null where the mean size is within the margin. Agreement between methods doesn't show that they're right.", "quantities": [{"quantity": "the vertical ionisation energy, in eV", "methods_and_checks": ["Single points in PySCF, in a triple-zeta basis with diffuse functions (quadruple zeta for CCSD(T)), on ωB97X-D3(BJ) structures, with a shared spin–orbit shift and, unless the value is vertical, zero-point energy. A member may never have been made. The check that follows covers only the members that are marked as within it. On 58 measured vertical ionisation energies of main-group molecules (all closed-shell, and mostly halides, hydrides and organics), ωB97M-V is off by a mean of 0.14 eV (1.3%), which passes the limit of 3% that was set beforehand, as do its trends."], "members": [{"member": "SiH4", "note": "It's within the check.", "ωB97M-V": 12.59, "PBE0-D3(BJ)": 12.42, "r²SCAN-D4": 12.29, "B2GP-PLYP-D3(BJ)": 12.68, "CCSD(T)": 12.81}, {"member": "SiH3(iPr)", "ωB97M-V": 10.32, "PBE0-D3(BJ)": 10.11, "r²SCAN-D4": 9.98, "B2GP-PLYP-D3(BJ)": 10.31, "CCSD(T)": 10.45}, {"member": "Si(iPr)4", "ωB97M-V": 9.12, "PBE0-D3(BJ)": 8.7, "r²SCAN-D4": 8.39, "B2GP-PLYP-D3(BJ)": 9.0}], "agreement": {"margin": 0.05, "all methods": {"on_each_member's_sign": {"agree": 3, "disagree": 0}, "on_each_pair's_order": {"agree": 3, "disagree": 0}}, "PBE0-D3(BJ) against ωB97M-V": {"on_each_member's_sign": {"agree": 3, "disagree": 0}, "on_each_pair's_order": {"agree": 3, "disagree": 0}, "mean_difference": -0.267, "mean_absolute_difference_as_percent_of_the_mean_size": 2.5, "mean_absolute_difference_in_changes_between_members_as_percent_of_their_mean_size": 7.2}, "r²SCAN-D4 against ωB97M-V": {"on_each_member's_sign": {"agree": 3, "disagree": 0}, "on_each_pair's_order": {"agree": 3, "disagree": 0}, "mean_difference": -0.457, "mean_absolute_difference_as_percent_of_the_mean_size": 4.3, "mean_absolute_difference_in_changes_between_members_as_percent_of_their_mean_size": 12.4}, "B2GP-PLYP-D3(BJ) against ωB97M-V": {"on_each_member's_sign": {"agree": 3, "disagree": 0}, "on_each_pair's_order": {"agree": 3, "disagree": 0}, "mean_difference": -0.0133, "mean_absolute_difference_as_percent_of_the_mean_size": 0.7, "mean_absolute_difference_in_changes_between_members_as_percent_of_their_mean_size": 6.1}, "CCSD(T) against ωB97M-V": {"on_each_member's_sign": {"agree": 2, "disagree": 0}, "on_each_pair's_order": {"agree": 1, "disagree": 0}, "mean_difference": 0.175, "mean_absolute_difference_as_percent_of_the_mean_size": 1.5, "mean_absolute_difference_in_changes_between_members_as_percent_of_their_mean_size": 4.0}}}, {"quantity": "the adiabatic ionisation energy, in eV", "methods_and_checks": ["Single points in PySCF, in a triple-zeta basis with diffuse functions (quadruple zeta for CCSD(T)), on ωB97X-D3(BJ) structures, with a shared spin–orbit shift and, unless the value is vertical, zero-point energy. A member may never have been made. Each ion has the lowest form that any start reached. Other isomers weren't searched for, and may lie lower. The check that follows covers only the members that are marked as within it. On 34 measured adiabatic ionisation energies of main-group molecules (mostly small hydrides, halides and alkyls, and none of Ga, In, Sn or Zn), ωB97M-V is off by a mean of 0.16 eV (1.6%), which passes the limit of 3% that was set beforehand, as do its trends."], "members": [{"member": "SiH4", "note": "SiH4⁺ has 1 new H–H contact at a bonding distance (0.79 Å). So this value isn't comparable with an intact ion's.", "ωB97M-V": 10.89, "PBE0-D3(BJ)": 10.78, "r²SCAN-D4": 10.77, "B2GP-PLYP-D3(BJ)": 10.85, "CCSD(T)": 10.97}, {"member": "SiH3(iPr)", "ωB97M-V": 9.27, "PBE0-D3(BJ)": 9.11, "r²SCAN-D4": 9.02, "B2GP-PLYP-D3(BJ)": 9.25, "CCSD(T)": 9.4}, {"member": "Si(iPr)4", "ωB97M-V": 8.17, "PBE0-D3(BJ)": 7.96, "r²SCAN-D4": 7.84, "B2GP-PLYP-D3(BJ)": 8.16}], "agreement": {"margin": 0.05, "all methods": {"on_each_member's_sign": {"agree": 3, "disagree": 0}, "on_each_pair's_order": {"agree": 3, "disagree": 0}}, "PBE0-D3(BJ) against ωB97M-V": {"on_each_member's_sign": {"agree": 3, "disagree": 0}, "on_each_pair's_order": {"agree": 3, "disagree": 0}, "mean_difference": -0.16, "mean_absolute_difference_as_percent_of_the_mean_size": 1.7, "mean_absolute_difference_in_changes_between_members_as_percent_of_their_mean_size": 3.7}, "r²SCAN-D4 against ωB97M-V": {"on_each_member's_sign": {"agree": 3, "disagree": 0}, "on_each_pair's_order": {"agree": 3, "disagree": 0}, "mean_difference": -0.233, "mean_absolute_difference_as_percent_of_the_mean_size": 2.5, "mean_absolute_difference_in_changes_between_members_as_percent_of_their_mean_size": 7.7}, "B2GP-PLYP-D3(BJ) against ωB97M-V": {"on_each_member's_sign": {"agree": 3, "disagree": 0}, "on_each_pair's_order": {"agree": 3, "disagree": 0}, "mean_difference": -0.0233, "mean_absolute_difference_as_percent_of_the_mean_size": 0.2, "mean_absolute_difference_in_changes_between_members_as_percent_of_their_mean_size": 1.1}, "CCSD(T) against ωB97M-V": {"on_each_member's_sign": {"agree": 2, "disagree": 0}, "on_each_pair's_order": {"agree": 1, "disagree": 0}, "mean_difference": 0.105, "mean_absolute_difference_as_percent_of_the_mean_size": 1.0, "mean_absolute_difference_in_changes_between_members_as_percent_of_their_mean_size": 3.1}}}, {"quantity": "the peak of the total cross section for ionisation by electrons, in Å²", "methods_and_checks": ["The binary-encounter-Bethe (BEB) model, on PySCF's Hartree–Fock orbitals with its threshold moved to DFT's ionisation energy, or on G₀W₀'s levels from ωB97X-D3(BJ). Both have core potentials beyond Ne. On 13 measured peak cross sections of main-group molecules (etchants, CO2 and halides of Si, Ga, Ge and Sn), BEB on Hartree–Fock's levels is off by a mean of 1.54 Å² (20.6%), and it misses the limits that were set beforehand (20% in values, 50% in their differences, and 85% of those with the right sign). On those 13, BEB on G₀W₀'s levels is off by 22.7%, and misses the limits too. On 7 more (alcohols, oxides of nitrogen and C2H2), which are too few to judge, the two are off by 12.5% and 20.6%, or 16.1% and 19.5% with a rough value for SiMe4."], "members": [{"member": "SiH4", "BEB on Hartree–Fock's levels": 5.17, "BEB on G₀W₀'s levels": 5.05}, {"member": "SiH3(iPr)", "BEB on Hartree–Fock's levels": 12.4, "BEB on G₀W₀'s levels": 13.4}, {"member": "Si(iPr)4", "BEB on Hartree–Fock's levels": 36.1, "BEB on G₀W₀'s levels": 40.2}], "agreement": {"BEB on G₀W₀'s levels against BEB on Hartree–Fock's levels": {"on_each_member's_sign": {"agree": 3, "disagree": 0}, "on_each_pair's_order": {"agree": 3, "disagree": 0}, "mean_difference": 1.66, "mean_absolute_difference_as_percent_of_the_mean_size": 9.7, "mean_absolute_difference_in_changes_between_members_as_percent_of_their_mean_size": 13.6}}}, {"quantity": "the mean static electronic polarisability, in Å³", "methods_and_checks": ["ωB97M-V without its VV10 term, in PySCF, with all electrons in x2c-TZVPPall and diffuse functions. The polarisability is the electronic part alone, from the dipole in small static fields. The check that follows covers only the members that are marked as within it. On 16 measured polarisabilities (of hydrides, halides, three metallocenes and OsO4), ωB97M-V is off by a mean of 0.31 Å³ (3.6%), which passes the limit of 6% that was set beforehand, as do its trends."], "members": [{"member": "SiH4", "note": "It's within the check.", "ωB97M-V": 4.61}, {"member": "SiH3(iPr)", "ωB97M-V": 10.1}, {"member": "Si(iPr)4", "ωB97M-V": 25.6}]}]}